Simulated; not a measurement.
{"formula": "MgZr3Co2", "space_group": "P4/mmm", "property": "Bader charges", "method": {"name": "r²SCAN, with Bader's analysis of the density", "program": "our DFT code", "known_error": "In our tests on over 100 crystals, our DFT code's and VASP's mean charges of an element differed by 0.01 e in the median, and by about 0.3 e at most, in perchlorates, where our DFT code's match a calculation with all the electrons."}, "notes": ["Sites are numbered by element in the order of the structure's list, and are given only where an element's atoms differ by 0.05 e or more.", "A Bader charge is not an oxidation state: in a salt it's usually smaller, and in an alloy it also counts how the atoms share the space.", "Our own script averages the atoms' charges, and gives any maximum of the density on a bond between two like atoms of a non-metal or metalloid to those atoms.", "Electrons between the atoms, as in an electride, count as an atom's unless the density has a maximum there.", "The remaining notes are on the crystal's structure and ground state.", "r²SCAN puts the magnetic metals Cr, Fe and Co too low in energy beside many of their compounds, so one that has been made can seem unstable, most of all where that element is among its competing phases.", "r²SCAN can give a metal moments that are too large, or that the real one lacks, and can choose the wrong order."], "structure": {"cell": {"a": 3.214, "c": 10.74}, "sites": [["Mg", "1a", 0, 0, 0], ["Zr", "1d", 0.5, 0.5, 0.5], ["Zr", "2h", 0.5, 0.5, 0.2021], ["Co", "2g", 0, 0, 0.3496]], "relaxed_in": "r²SCAN", "starting_structure": "a calculated one from the Alexandria database"}, "values": {"mean_charges_e": {"Mg": 1.19, "Zr": 0.6, "Co": -1.5}, "charges_of_unlike_sites_e": {"Zr1": 1.34, "Zr2": 0.23}, "mean_basin_volumes_Å3": {"Mg": 8.9, "Zr": 20.7, "Co": 19.9}}, "ground_state": {"method": "r²SCAN", "program": "our DFT code", "energy_above_hull_meV_per_atom": 48, "magnetic_order": "antiferromagnetic"}, "run_times": {"this_property": ["Our DFT code, r²SCAN single point with Bader charges (12 atoms, 484 k-points, spin-polarised): 22 s on 16 vCPUs (AMD EPYC)."]}}